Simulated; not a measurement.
{"material": "amorphous Si₅₀Ba₃₃Ti₁₇ oxide", "nominal_atomic_percent": {"Ba": 12.36, "O": 62.55, "Si": 18.73, "Ti": 6.37}, "how_its_cells_were_made": "The learned potential PET-MAD-S 1.6 cooled 6 melts of about 100 atoms (starting temperature 3700 to 4300 K) at 82 to 95 K/ps, with its pressure corrected to DFT's, to 45% of their starting temperature, and then to 300 K in a few ps. VASP, in r²SCAN+rVV10 without spin, then relaxed each glass's atoms and volume at 0 K. Springs kept the hot anions from pairing. So fast a quench leaves more disorder than a real glass has, and the composition may really crystallise or unmix.", "cell": "Number 5 of 6. One cell's values scatter about the glass's.", "atoms_in_the_cell": {"Ba": 12, "O": 62, "Si": 18, "Ti": 7}, "structure": {"method": "A learned potential's quench, last relaxed in r²SCAN+rVV10 by our DFT code.", "cubic_cell_side_angstrom": 11.597, "positions_angstrom": {"Ba": [[4.05, 6.96, 5.35], [1.52, 7.45, 9.72], [2.87, 2.8, 3.89], [8.75, 3.39, 6.5], [7.47, 8.9, 2.84], [6.93, 1.37, 3.47], [4.34, 8.89, 0.26], [0.92, 9.37, 2.36], [8.26, 5.82, 11.13], [9.6, 7.97, 7.43], [10.68, 2.07, 2.84], [6.14, 1.23, 10.35]], "O": [[0.01, 3.49, 6.33], [5.81, 10.58, 1.91], [7.99, 3.25, 10.32], [10.63, 2.97, 9.78], [9.5, 1.12, 5.01], [11.39, 7.46, 3.85], [10.15, 5.96, 5.59], [1.08, 4.55, 9.12], [2.6, 7.06, 3.2], [5.48, 6.35, 0.81], [5.91, 2.14, 1.13], [4.81, 10.07, 4.24], [0.75, 4.4, 2.75], [5.75, 6.0, 9.86], [8.01, 11.02, 11.43], [11.41, 10.82, 5.38], [11.45, 10.88, 9.27], [0.97, 0.36, 3.28], [5.83, 11.23, 8.02], [9.36, 10.73, 6.99], [3.23, 2.59, 1.15], [8.93, 9.65, 9.5], [1.53, 0.88, 11.52], [1.66, 2.24, 8.02], [4.17, 9.44, 6.66], [4.87, 4.08, 11.31], [0.84, 3.4, 0.33], [4.34, 0.84, 3.25], [8.92, 0.01, 2.29], [3.22, 10.2, 2.08], [7.95, 6.67, 8.71], [6.24, 5.09, 7.42], [9.08, 8.32, 4.9], [3.71, 9.24, 9.35], [9.8, 4.5, 1.57], [1.43, 9.54, 11.32], [7.28, 4.97, 1.98], [10.35, 5.04, 8.12], [5.64, 7.66, 7.78], [3.39, 4.37, 8.15], [0.52, 6.96, 7.39], [8.0, 8.39, 0.2], [10.66, 10.81, 0.45], [4.31, 0.44, 6.06], [2.8, 2.77, 10.22], [2.36, 10.52, 5.09], [8.68, 3.68, 3.85], [3.32, 6.35, 10.94], [5.78, 6.69, 3.43], [10.92, 1.09, 7.22], [6.31, 9.53, 10.02], [6.8, 1.48, 6.14], [5.11, 2.15, 7.96], [1.46, 5.56, 5.21], [8.91, 1.04, 9.31], [9.04, 6.35, 3.22], [1.38, 1.34, 5.64], [9.52, 1.55, 0.2], [4.45, 3.96, 5.56], [10.91, 5.46, 10.76], [0.52, 6.57, 1.42], [4.79, 4.31, 2.35]], "Si": [[1.16, 11.55, 4.79], [4.76, 3.21, 1.1], [4.47, 10.91, 2.77], [10.2, 0.13, 6.01], [8.71, 4.82, 2.75], [7.78, 9.53, 10.71], [2.27, 3.48, 8.88], [3.94, 10.55, 5.54], [9.25, 2.3, 10.34], [9.91, 7.08, 4.4], [5.79, 5.64, 2.27], [9.24, 0.0, 0.74], [5.6, 0.88, 6.99], [4.73, 5.68, 11.07], [0.57, 2.09, 6.85], [11.07, 4.52, 9.45], [6.42, 6.4, 8.41], [2.05, 2.4, 0.02]], "Ti": [[1.14, 6.17, 3.42], [0.13, 5.5, 6.51], [5.1, 9.42, 8.38], [0.0, 4.94, 1.07], [9.74, 11.13, 8.76], [4.88, 3.84, 7.21], [0.57, 10.99, 10.98]]}}, "density": {"method": "The volume that VASP's r²SCAN+rVV10 gave after the learned potential's quench.", "known_error": "It was 4% from the measured density (root mean square) in 45 oxide glasses and dense films.", "g_per_cm3": 3.71}, "thermal_conductivity": {"method": "Calculated by the harmonic theory of Allen and Feldman, in r²SCAN+rVV10 without spin, by our plane-wave PAW DFT code. That relaxed the cell's atoms again at its volume, to 0.003 eV/Å, and found its force constants by perturbation theory, at 500 eV and Γ. They were interpolated to 4×4×4 wavevectors, with the long-ranged forces of the Born charges. A mode's diffusivity sums its couplings to the others by the heat flux, and we gave that sum's delta function a Gaussian's standard deviation of 1.2 meV, which is four spacings of the lower half of the modes. The modes have Bose–Einstein statistics, and the structure is frozen at every temperature. Anharmonicity, the long free paths of sound waves, any electrons' heat and a film's interfaces are left out.", "known_error": "It usually reads low, and it failed its check on films. For about 55 bulk oxide glasses at room temperature, it gave a median 0.8 of the measured value, and 0.65 to 1.1 for eight in ten. About a quarter of those were measured as diffusivities, which we multiplied by our own heat capacities. For 19 oxide and nitride films the median was 0.8 too, but that range was 0.5 to 1.6, and it predicted the changes between one laboratory's films no better than assuming none. In–Zn and In–Ga–Zn oxides read 0.45 to 0.75, and no oxide of Hf or Zr could be checked. Other temperatures are nearly unchecked, and the cold values can be much lower still, as Si₃N₄'s was at 100 K.", "cautions": ["Some of these results are doubtful; see the notes after them."], "at_300_k_w_per_m_k": 0.505, "along_x_y_and_z_at_300_k_w_per_m_k": [0.495, 0.469, 0.551], "by_temperature_w_per_m_k": {"100 K": 0.311, "150 K": 0.388, "200 K": 0.439, "250 K": 0.476, "300 K": 0.505, "400 K": 0.546, "500 K": 0.572, "600 K": 0.589}, "notes_on_the_results": {"cautions": ["In this cell, some interpolated modes away from Γ are imaginary, and are left out."]}}, "dielectric_response": {"method": "Perturbation theory in r²SCAN+rVV10 by our DFT code, on a shifted 2×2×2 mesh, with the ions' part from the harmonic modes at Γ. One soft mode can dominate that part in a cell.", "known_error": "These weren't themselves checked against measurements. In 356 oxide cells both constants were a median 2% above those of a method in VASP, whose static constant erred by about 25% against measured oxides. That one was 1.6 to 1.8 times too high for five of nine films with much La or Zr, and only 0.4 to 0.6 of the four highest measured constants, those of Nb₂O₅, SrTa₂O₆, LaLuO₃ and a bismuth borate.", "electronic_dielectric_constant": 2.88, "static_dielectric_constant": 11.9, "mean_born_charges_e": {"Ba": 2.69, "O": -1.89, "Si": 3.22, "Ti": 3.8}}, "run_times": ["r²SCAN+rVV10 relaxation, perturbation theory with a field and Allen–Feldman sums in our DFT code (99 atoms): 489 s on 16 vCPUs (AMD EPYC)."]}